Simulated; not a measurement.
{"property": "core-level binding energies and their shifts (XPS)", "surface": "Ru(0001), with a full layer of H in fcc hollows", "species": "F2 (fluorine), after a reaction on the surface. It is split into HF (with H from the slab, with no bond to the surface) and F (bonded to the surface's Ru). Within the adsorbate 1 F–F bond opened. Within the slab 3 Ru–H bonds opened.", "structure_from": "r²SCAN+rVV10 in our DFT code relaxed it, after a search with a learned potential. That search was for the whole adsorbate and met this product on the way, so other products may lie lower, and the barrier to it wasn't calculated. In that functional it lies at -5.59 eV from the clean slab and the free adsorbate.", "series": ["Core levels of the products of the adsorption of the halogens on Ru(0001), with a full layer of H in fcc hollows, changing the halogen", "Core levels of the products of the adsorption of fluorinating gases on Ru(0001), with a full layer of H in fcc hollows, changing the gas", "Core levels of the products of the adsorption of F2 on Ru(0001), changing how the surface is ended"], "slab": "The slab was cut from the bulk crystal, with 4 atomic layers. The lowest 2 are held at the bulk's places. Here its cell has 64 Ru, 16 H and 2 F in all, on 1.01 nm², which makes 0.99 of the added species per nm².", "definition": "A binding energy is the energy that takes one electron out of that atom's core shell, with the other electrons relaxed and the nuclei held, as in the main line of an X-ray photoelectron spectrum (XPS). It counts from the Fermi level. For a shift from a gas, the clean face's work function is added. A shift is this line less the other, so that a positive one is a higher binding energy. Its initial-state part is the change in the depth of the shell's Kohn–Sham level without a hole, and its final-state part is the rest, which is negative where the hole is better screened. Satellites, multiplets and vibrations are left out.", "method": "Plane-wave PAW DFT in VASP 6.6.1, in r²SCAN, RPBE and PBEsol, all on that one structure, with a cutoff of 450 eV, real-space projectors, Gaussian smearing of 0.15 eV, a shifted 3×3 mesh, and the Coulomb kernel cut off across the vacuum. The PAW files are Ru, H and F. Each energy is the difference of two self-consistent total energies, with and without the hole (ΔSCF). The hole is spherical and has no spin, and the rest of the core is frozen. The runs have no spin. The electron goes to the Fermi level. Our own classical correction, for a charge and its mirror image with the calculated dipole, takes out the repulsion of the hole's periodic images. Charges are Bader's, from critic2, and count the hole's own. They're only a rough guide to a shift, since a hole makes its atom's basin swell, and the border between two atoms of one element moves easily. So a species' gain of Bader electrons overstates what the hole draws from the slab, most of all where its atom is bonded to the surface. A bond here is a distance within about 0.4 Å of the sum of two covalent radii.", "scale": "The calculation gives only differences, so each functional is made to match one measured line of each element, which no shift depends on: F 1s at 694.31 eV in HF gas (as given by Beach, 1985); Ru 3d5/2 at 280 eV from the Fermi level in ruthenium (as given by the X-Ray Data Booklet).", "known_errors": "Our lab check was on faces of metals, clean and with atoms or small molecules. r²SCAN missed 19 measured shifts of the substrate's own top atoms by 0.07 eV on average, or 20% of their mean size (RPBE by 0.06 eV and PBEsol by 0.06 eV), and by 0.1 at most, and had the right sign in 15 of the 15 of 0.2 eV or more. It missed 34 binding energies by 0.20 eV on average, or 0.05% (RPBE by 0.26 eV and PBEsol by 0.27 eV), and by 0.7 at most. In a change of those from one species or surface to another it missed by 0.29 eV, or 23% of the changes' mean size. That met our own marks. It had no case like this one, with such a species on this sort of substrate, so these values' errors may be larger. On the molecules by which we chose the PAW files, r²SCAN's shifts differed on average from those of all-electron PySCF, whose whole core relaxes, by 0.03 eV for F (3%; 8 molecules; 0.01 eV in the final-state part alone) and 0.34 eV for Ru (5%; 3 molecules; 0.07 eV in the final-state part alone). In tests on Al, Cu or Ru, a line moved by 0.02 eV on average and 0.07 at most with the holes twice as far apart, at the same coverage (6 holes, in PBEsol); by 0.01 eV on average and 0.02 at most with a finer k-mesh (6 holes, in PBEsol); by 0.04 eV on average and 0.14 at most with a cutoff of 600 eV and exact projectors (6 holes, in r²SCAN). At the top of a tall species the holes' distance moved one by 0.11 eV. No thicker slab of a metal was tested. No shift of a surface species from a free molecule was checked against measurements, and such a one also has the error of the face's vacuum level. The lines are for this coverage, and include the field of the species in the other cells. In three PBEsol tests outside metals, a quarter of the coverage moved a line by 0.14 to 0.37 eV, or 14 to 27% of the species' change to the vacuum level. A line also depends on its structure: bonds 0.02 Å shorter moved one molecule's Hf 4f by 0.22 eV.", "substrate": {"about": "Its own lines are of a hole in a supercell of 96 atoms of the bulk crystal, at the slab's calculated lattice. The scales' crystals have lattices of their own, so even a pure metal's line can differ a little from the one that sets its scale.", "binding_energy_eV": {"Ru 3d5/2": {"r²SCAN": 279.99, "RPBE": 280.0, "PBEsol": 279.99}}, "clean_face's_work_function_eV": {"r²SCAN": 5.0, "RPBE": 4.84, "PBEsol": 5.03}, "work_function_with_the_species_in_r²SCAN_eV": 5.7}, "lines": [{"line": "F 1s", "atom": "F1", "which_is": "F, bonded to 3 Ru of the surface", "atoms_like_it_with_itself": 1, "bond_lengths_ang": {"surface Ru": [2.27, 2.29, 2.34]}, "hydrogen_bonds": ["accepted from F, 1.66 Å from the H"], "height_over_the_clean_face's_outermost_heavy_atom_ang": 1.7, "binding_energy_eV": {"r²SCAN": 683.19, "RPBE": 683.15, "PBEsol": 683.31}, "shifts": [{"from": "free F2's F bonded to F", "eV": {"r²SCAN": -8.55, "RPBE": -8.68, "PBEsol": -8.5}, "initial-state_part_in_r²SCAN_eV": -3.39, "final-state_part_in_r²SCAN_eV": -5.16}], "in_r²SCAN": {"bader_charge_without_and_with_the_hole_e": [-0.69, -0.07], "species'_gain_of_bader_electrons_with_the_hole": 0.36, "correction_for_the_hole's_images_already_included_eV": -0.02}}, {"line": "F 1s", "atom": "F2", "which_is": "F in HF (which has no bond to the surface), bonded to H", "atoms_like_it_with_itself": 1, "bond_lengths_ang": {"H": [0.94]}, "hydrogen_bonds": ["donated to F, 1.66 Å from the H"], "height_over_the_clean_face's_outermost_heavy_atom_ang": 3.3, "binding_energy_eV": {"r²SCAN": 685.4, "RPBE": 685.41, "PBEsol": 685.29}, "shifts": [{"from": "free F2's F bonded to F", "eV": {"r²SCAN": -6.34, "RPBE": -6.43, "PBEsol": -6.52}, "initial-state_part_in_r²SCAN_eV": -4.37, "final-state_part_in_r²SCAN_eV": -1.97}], "in_r²SCAN": {"bader_charge_without_and_with_the_hole_e": [-0.86, -0.08], "species'_gain_of_bader_electrons_with_the_hole": 0.23, "correction_for_the_hole's_images_already_included_eV": -0.21}}, {"line": "Ru 3d5/2", "atom": "Ru3", "which_is": "surface Ru bonded to 2 H and 9 Ru, and to F of the species", "atoms_like_it_with_itself": 3, "bond_lengths_ang": {"H": [1.9, 1.9], "Ru": "2.59 to 2.74", "species F": [2.29]}, "height_over_the_clean_face's_outermost_heavy_atom_ang": 0.0, "binding_energy_eV": {"r²SCAN": 279.87, "RPBE": 279.88, "PBEsol": 279.87}, "shifts": [{"from": "the substrate's own line", "eV": {"r²SCAN": -0.12, "RPBE": -0.12, "PBEsol": -0.12}, "initial-state_part_in_r²SCAN_eV": -0.04, "final-state_part_in_r²SCAN_eV": -0.08}], "in_r²SCAN": {"bader_charge_without_and_with_the_hole_e": [0.27, -0.05], "correction_for_the_hole's_images_already_included_eV": 0.0}}], "agreement_of_the_functionals": {"shifts_whose_sign_they_agree_on": 3, "shifts_whose_sign_they_disagree_on": 0, "their_mean_span": "0.12 eV, or 2% of the shifts' mean size"}, "clean_face's_top_atoms'_binding_energies_in_r²SCAN_eV": ["Ru bonded to 3 H and 9 Ru, 0.0 Å deep: 279.77", "Ru bonded to 12 Ru, 2.1 Å deep: 280.10"], "structure": {"about": "In Å, with z along the outward normal. The atoms with lines are numbered, and the rest of the species and the slab's nearest atoms follow.", "cell_ang": [[10.788, 0.0, 0.0], [-5.394, 9.343, 0.0], [0.0, 0.0, 20.0]], "atoms": ["F1 0.00 0.00 0.00", "F2 -0.03 1.99 1.63", "Ru3 -1.34 0.72 -1.72", "H -0.02 1.18 1.16", "H -1.38 2.31 -0.69", "H -2.73 -0.07 -0.69", "Ru 1.30 0.72 -1.71", "Ru -0.02 -1.59 -1.72", "H 1.34 2.31 -0.69", "Ru -2.71 1.51 -3.77", "Ru -0.02 1.51 -3.82", "Ru -1.37 -0.83 -3.82", "Ru -0.01 3.08 -1.70", "Ru -2.72 -1.61 -1.70", "Ru -2.72 3.07 -1.69", "Ru -4.07 0.73 -1.69", "H 2.70 -0.06 -0.69", "H 1.36 -2.40 -0.68", "H -1.39 -2.39 -0.68", "H -4.05 2.28 -0.66", "H -0.01 4.63 -0.67", "Ru 2.69 -1.61 -1.71"]}, "run_times": ["the ground state of a slab in VASP, in PBEsol and then RPBE and then r²SCAN (82 atoms): 1,367 s on 16 vCPUs (AMD EPYC).", "a core hole of a slab in VASP, in PBEsol and then RPBE and then r²SCAN, 3 runs (82 atoms): 1,255 to 2,404 s each on 16 vCPUs (AMD EPYC, Intel Xeon)."]}